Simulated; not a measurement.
{"formula": "La21Fe8Si7C12", "space_group": "Fm-3m", "property": "relaxed structure and formation energy", "method": {"name": "r²SCAN", "program": "dft", "known_error": "On magnetic metals in our tests, it missed measured formation enthalpies by 0.08 eV per atom and volumes by 2% on average. Its competing phases and elements may have used any of our builds. Put on one zero, their energies agreed within 0.13 meV per atom in nine of ten, but about one magnetic run in fifty ended in another state."}, "notes": ["A learned potential took the relaxation's first steps, and DFT finished it. No distortion of lower symmetry was looked for, except any that an order of spins or orbitals brings, so the crystal may be unstable against one.", "The hull is built from a list of measured and predicted phases of these elements, in the same method. Most of those were relaxed by a learned potential and then loosely by DFT, which in a few left the potential's cell as it was.", "In our tests the cohesive energies of 22 transition metals missed by 0.4 eV per atom on average, and a compound carries its elements' errors in proportion.", "The states at the Fermi level are averaged over about 0.1 eV.", "A label such as La1 counts that element's sites, in the structure's order.", "Our list of phases has no other structure of this formula, so none was compared.", "r²SCAN puts the magnetic metals Cr, Fe and Co too low in energy beside many of their compounds, so one that has been made can seem unstable, most of all where that element is among its competing phases. In our tests, the formation energies of CoSb, Co₂P, Zr₂Co, HfCo₂, FeGe, FeSi and Cr₃Si lay about 0.1 to 0.2 eV per atom above measured ones, but those of Pt's alloys with Cr or Fe (CrPt₃, FePt, FePt₃ and Fe₃Pt) lay about as far below.", "r²SCAN can give a metal moments that are too large, or that the real one lacks, and can choose the wrong order."], "caution": "Some of these results are doubtful; see the notes after them.", "structure": {"cell": {"a": 16.149}, "sites": [["La", "4a", 0, 0, 0], ["La", "32f", 0.1318, 0.1318, 0.1318], ["La", "48i", 0.5, 0.1653, 0.1653], ["Fe", "32f", 0.3063, 0.3063, 0.3063], ["Si", "4b", 0.5, 0.5, 0.5], ["Si", "24e", 0.2079, 0, 0], ["C", "48g", 0.1079, 0.25, 0.25]], "relaxed_in": "r²SCAN", "before_relaxation": {"source": "a guess, made by putting other elements into another crystal's structure, and relaxing or resizing it with learned potentials", "space_group": "Fm-3m", "cell": {"a": 16.106}, "sites": [["La", "4a", 0, 0, 0], ["La", "32f", 0.1316, 0.1316, 0.1316], ["La", "48i", 0.5, 0.1667, 0.1667], ["Fe", "32f", 0.3037, 0.3037, 0.3037], ["Si", "4b", 0.5, 0.5, 0.5], ["Si", "24e", 0.2088, 0, 0], ["C", "48g", 0.108, 0.25, 0.25]]}}, "values": {"formation_energy_eV_per_atom": -0.409, "energy_above_hull_meV_per_atom": 7, "cohesive_energy_eV_per_atom": 5.49, "band_gap_eV": 0.0, "states_at_fermi_level_per_eV_per_atom": 0.36, "unenhanced_sommerfeld_coefficient_mJ_per_K2_per_mol_of_atoms": 0.86, "density_g_per_cm3": 5.84, "volume_Å3_per_atom": 21.94, "magnetic_order": "antiferromagnetic", "kind_of_order_is_decided_in_this_method": true, "net_moment_μB_per_formula_unit": 0.0, "dimensions_of_bonding": 3, "is_polar": false, "nearest_neighbours_Å": {"Fe–C": 1.89, "La–C": 2.6, "La–Si": 3.25}, "neighbours": {"La1": "6 Si at 3.36 Å and 8 La at 3.69 Å", "La2": "3 C at 2.73 Å, 3 Fe at 3.15 Å, 3 Si at 3.25 Å and 7 La (1 at 3.69 and 6 at 3.94 Å)", "La3": "2 C at 2.60 Å (84° apart), 2 Fe at 3.19 Å, 3 Si (2 at 3.36 and 1 at 3.78 Å) and 9 La (4 at 3.78, 1 at 3.87 and 4 at 3.94 Å)", "Fe": "3 C at 1.89 Å, 3 Fe at 2.57 Å and 6 La (3 at 3.15 and 3 at 3.19 Å)", "Si1": "12 La at 3.78 Å [cuboctahedron]", "Si2": "9 La (4 at 3.25 and 5 at 3.36 Å)", "C": "2 Fe at 1.89 Å (86° apart) and 4 La (2 at 2.60 and 2 at 2.73 Å) [CFe₂La₄ octahedron, angles 84 to 96°]"}, "lowest_mixture_of_other_formulas": [{"formula": "La5Si2C2", "space_group": "Pbam", "share_of_atoms": 0.656, "formation_energy_eV_per_atom": -0.548, "structure_is_by_analogy": true}, {"formula": "La7Fe4C9", "space_group": "C2/m", "share_of_atoms": 0.144, "formation_energy_eV_per_atom": -0.253, "structure_is_by_analogy": true}, {"formula": "Fe", "share_of_atoms": 0.138}, {"formula": "La4C7", "space_group": "P2_1/c", "share_of_atoms": 0.062, "formation_energy_eV_per_atom": -0.325, "structure_is_by_analogy": true}], "energy_above_that_mixture_meV_per_atom": 7}, "notes_on_the_results": {"notes": ["Through its 3 C, La2 shares edges with 3 Fe, and corners with 9 La (La–C–La 95 to 164°). Through its 2 C, La3 shares an edge with 1 La, and corners with 4 La (La–C–La 95°) and 4 Fe. Through its 3 C, Fe shares edges with 3 La, and corners with 6 La and 3 Fe (Fe–C–Fe 86°). That count leaves out Si.", "The formation energy is relative to double hcp La, ferromagnetic bcc Fe, diamond Si and graphite.", "The relaxed crystal is itself among the listed phases, one built by analogy with a form of La₂₁Fe₈Sn₇C₁₂.", "In its magnetic order, a distortion shifts atoms by up to 0.01 Å, which is averaged out in the structure that is given."]}, "run_times": {"relaxation_and_ground_state": ["The learned potential PET-OMat, first guess at the structure, which DFT may not use (48 atoms): 9 s on 4 vCPUs (AMD EPYC).", "r²SCAN single point, 2 runs (48 atoms, 2×2×2 k-mesh, spin-polarised): 60 s to 1.7 min each on 4 vCPUs (Intel Xeon).", "r²SCAN single point, 27 runs (light settings): from 15 s (48 atoms, 4×4×4 k-mesh) to 4.8 min (48 atoms, 4×4×4 k-mesh, spin-polarised) on 16 vCPUs (Intel Xeon), summing to 67 min.", "r²SCAN relaxation, 22 runs (spin-polarised): from 56 s (48 atoms, 5×5×5 k-mesh, 2 steps) to 12 min (96 atoms, 36 k-points, 7 steps) on 16 vCPUs (Intel Xeon), summing to 1.9 h.", "r²SCAN single point with band energies (96 atoms, 54 k-points, bands at 29 k-points, spin-polarised): 13 min on 16 vCPUs (Intel Xeon).", "Together these used 52 vCPU-hours."]}}